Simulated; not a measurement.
{"formula": "RbCl", "space_group": "Pm-3m", "property": "Bader charges", "method": {"name": "r²SCAN+rVV10, with Bader's analysis of the density", "program": "our DFT code", "known_error": "In our tests on over 100 crystals, our DFT code's and VASP's mean charges of an element differed by 0.01 e in the median, and by about 0.3 e at most, in perchlorates, where our DFT code's match a calculation with all the electrons."}, "notes": ["A Bader charge is not an oxidation state: in a salt it's usually smaller, and in an alloy it also counts how the atoms share the space.", "Our own script averages the atoms' charges, and gives any maximum of the density on a bond between two like atoms of a non-metal or metalloid to those atoms.", "The remaining notes are on the crystal's structure and ground state.", "The gap of a halide in r²SCAN+rVV10 is typically 25 to 35% too narrow, by our tests."], "structure": {"cell": {"a": 3.886}, "sites": [["Rb", "1a", 0, 0, 0], ["Cl", "1b", 0.5, 0.5, 0.5]], "relaxed_in": "r²SCAN+rVV10", "starting_structure": "a calculated one from the Materials Project"}, "values": {"mean_charges_e": {"Rb": 0.85, "Cl": -0.85}, "mean_basin_volumes_Å3": {"Rb": 26.0, "Cl": 32.7}}, "ground_state": {"method": "r²SCAN+rVV10", "program": "our DFT code", "energy_above_hull_meV_per_atom": 0, "magnetic_order": "none"}, "run_times": {"this_property": ["Our DFT code, r²SCAN+rVV10 single point with Bader charges (2 atoms, 686 k-points): 3 s on 4 vCPUs (AMD EPYC)."]}}